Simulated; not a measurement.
{"formula": "Mn3FeP2", "space_group": "Pmc2_1", "property": "magnetic ground state among collinear orders", "method": {"name": "r²SCAN", "program": "dft", "known_error": "On metals of V to Ni other than oxides and halides in our tests, it told rightly whether a magnet has a net moment or is an antiferromagnet in 82 of 96, made strong magnets' net moments 14% too large on average, and gave moments to 13 of 22 that have no magnetic order. Its competing phases and elements may have used any of our builds. Put on one zero, their energies agreed within 0.13 meV per atom in nine of ten, but about one magnetic run in fifty ended in another state."}, "notes": ["The moments are spins alone, and a site's is that within a sphere whose radius is about 0.4 of its atom's shortest bond.", "A label such as Mn1 counts that element's sites, in the structure's order.", "r²SCAN puts the magnetic metals Cr, Fe and Co too low in energy beside many of their compounds, so one that has been made can seem unstable, most of all where that element is among its competing phases.", "Plain r²SCAN's moments in the antiferromagnetic metals that we tested were about right where the measured ones are large, but 1 to 2 μB too high where those are about 2 μB or less. Plain r²SCAN also gives moments, small or large, to many metals that have no magnetic order.", "r²SCAN's large moments on Mn made several metals' volumes over 5% too large in our tests."], "caution": "Some of these results are doubtful; see the notes after them.", "structure": {"cell": {"a": 3.406, "b": 7.067, "c": 6.045}, "sites": [["Mn", "2a", 0, 0.0893, 0], ["Mn", "2a", 0, 0.3067, 0.4073], ["Mn", "2b", 0.5, 0.4189, 0.076], ["Fe", "2b", 0.5, 0.1868, 0.6858], ["P", "2a", 0, 0.3889, 0.7837], ["P", "2b", 0.5, 0.1177, 0.2953]], "relaxed_in": "r²SCAN", "starting_structure": "a guess, made by putting other elements into another crystal's structure, and relaxing or resizing it with learned potentials"}, "values": {"magnetic_order": "antiferromagnetic", "kind_of_order_is_decided_in_this_method": true, "net_moment_μB_per_formula_unit": 0.0, "site_moments_μB": {"Mn1": [3.34, -3.34], "Mn2": [2.16, -2.16], "Mn3": [3.19, -3.19], "Fe": [2.07, -2.07], "P1": [0.11, -0.11], "P2": [0.05, -0.05]}, "list_of_orders": [{"order": "the ground state's order (spins opposed in none of the Fe–Mn2 pairs at 2.54 Å, none of the Fe–Mn1 pairs at 2.64 Å, none of the Mn2–Mn3 pairs at 2.75 Å, none at 2.78 Å and all of the Fe–Mn1 pairs at 2.82 Å)", "energy_meV_per_magnetic_atom": -24}, {"order": "parallel spins", "energy_meV_per_magnetic_atom": 0}, {"order": "spins opposed in none of the Fe–Mn2 pairs at 2.54 Å, none of the Fe–Mn1 pairs at 2.64 Å, none of the Mn2–Mn3 pairs at 2.75 Å, all at 2.78 Å and all of the Fe–Mn1 pairs at 2.82 Å", "energy_meV_per_magnetic_atom": 8.2}, {"order": "spins opposed in all of the Fe–Mn2 pairs at 2.54 Å, none of the Fe–Mn1 pairs at 2.64 Å, all of the Mn2–Mn3 pairs at 2.75 Å, none at 2.78 Å and all of the Fe–Mn1 pairs at 2.82 Å", "energy_meV_per_magnetic_atom": 55}]}, "ground_state": {"method": "r²SCAN", "program": "dft", "energy_above_hull_meV_per_atom": 24}, "notes_on_the_results": {"notes": ["By their coarse meshes of k-points, the list's energies can be several meV off.", "Spins are parallel out to 2.78 Å, and opposed in all of the Fe–Mn1 pairs at 2.82 Å and in all of the Mn1–Mn2 pairs at 2.85 Å.", "This is the lowest state found from 58 collinear starts. The list's distances and energies, per Mn or Fe atom, are from rougher runs with fewer k-points, on one structure close to the final one. With the two compared states relaxed and with the full k-points, this state lies 9.6 meV per Mn or Fe atom below parallel spins. The list leaves out further states, from +12.0 up."]}}